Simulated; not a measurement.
{"step": "cyclo[CCCHCHCH]* → CHCHCHCC*", "face": "η₂-CuAl(001)", "about": "Part of a network of reactions for the thermal atomic layer deposition of CuAl on itself. The slab was cut from the crystal at rev-vdW-DF2's lattice (a = 12.064, b = 4.085, c = 6.914 Å), and is 11.3 Å thick, with its lowest 70% of atoms held and Al and Cu outermost. That cell is monoclinic, with β = 124.9°. In rev-vdW-DF2 it had the lowest surface energy of 43 endings of 6 low-index faces that aren't polar, each in its smallest cell, at chemical potentials midway between those of the film's equilibria with its two neighbouring solids. In rev-vdW-DF2's tests of this slab with Cl, CO and an adatom, a finer k-mesh than the energies' moved an energy of adsorption by up to 0.02 eV (1.6%), a wider cell (where the site was the same) by 0.01 eV (1.1%), and more held layers by 0.05 eV (3.6%), where the percentages are of those energies' mean size. The film is taken to be this form of the crystal, though it may grow in another, or be amorphous.", "method": "Plane-wave PAW DFT in our DFT code. rev-vdW-DF2 made the structures and vibrations, from starts that learned potentials proposed, and r²SCAN+rVV10, optB88-vdW and RPBE are single points on those structures. optB88-vdW is close kin to rev-vdW-DF2, so their agreement shows little, and RPBE has no dispersion, so it binds large fragments too weakly. A star marks what is adsorbed. Each fragment is alone in its cell on a clean face, where a film that grows is crowded and rough. Energies are electronic, with no zero-point energy unless they say so. The slab is Al60Cu55, with its lowest 80 atoms held, in a cell of 1.23 nm² by 30 Å, with a dipole correction. Its k-mesh is 2×2 shifted for structures and 3×3 shifted for energies, which are extrapolated from a Gaussian smearing of 0.2 eV. Each energy had a search for lower electronic states. rev-vdW-DF2's also tested for a magnet, and the other methods have spin only where it found one. Wavenumbers are with the slab held still, so by the reduced mass the stretch of a bond to one of its atoms is too low, by up to about half where that atom is much the lighter. Reactants and products are each at their lowest found, and apart, from runs that aren't among those timed here. Atoms count as bonded within 1.22 times the sum of their covalent radii plus 0.1 Å, and hollows of different stacking aren't told apart.", "search": "The learned potential PET-MAD began 18 scans and 40 guesses with the bonds half made, and refined the lowest, which it also tried at 24 other places. Another learned potential climbed from 32 copies of the lowest tops. DFT tried 2 of the lowest paths, and a lower one may exist. Moves between sites and conformers are taken to be faster than the step. One calculator jumped between all these structures, which is the likely cause of any warning on its trajectory's energy.", "known_errors": ["Against 15 barriers of small molecules on Ru, Rh, Ir and NiAl, derived from measurements (three are those of functionals that match molecular beams, one of them RPBE), the mean absolute error was 0.41 eV (46% of the mean size) in rev-vdW-DF2, 0.50 (55%) in r²SCAN+rVV10, 0.35 (39%) in optB88-vdW and 0.16 (18%) in RPBE. On average rev-vdW-DF2 put the 7 from the gas 0.56 eV (77%) too low, the 5 splittings on the surface 0.29 eV (31%) too low and the 3 recombinations 0.28 eV (22%) too high. In rev-vdW-DF2, 29 differences between them of over 0.2 eV (0.87 on average) were 58% off, and 86% had the right sign. So rev-vdW-DF2 missed our pass mark (0.2 eV and 25%, with differences under 50% off and 85% right in sign). RPBE met it. Trends between faces are barely tested. No measured case had a halogen, a precursor or a large ligand, or was on Mo or a silicide.", "A random 162 steps were searched again on PET-MAD alone, about three times as hard and from another seed. In rev-vdW-DF2 its top was over 0.1 eV lower (about 14% of a typical barrier) in 24, and that much higher in 11. Only 10 of the lower ones were converged saddles that lead to the products, and those were at most 0.5 eV lower.", "As a test of the program alone, VASP made r²SCAN+rVV10 single points on the same structures for 1099 steps of smaller fragments without spin. Its barriers differed from our DFT code's by a mean 0.004 eV (0.6% of their mean size), and by at most 0.03."], "outcome": "The top is a saddle that was converged on DFT's forces, with a negative curvature along its mode. DFT relaxations from its two sides gave the structures before and after it. Those could stop at 0.05 eV/Å, so either may be a shelf and no true minimum.", "top_above_the_reactants_eV": {"rev-vdW-DF2": 1.81, "r²SCAN+rVV10": 1.86, "optB88-vdW": 1.78, "RPBE": 1.83, "range": "0.08 eV, 4% of their mean size (0.08 eV without RPBE)"}, "reaction_energy_eV": {"rev-vdW-DF2": 1.26, "r²SCAN+rVV10": 1.42, "optB88-vdW": 1.12, "RPBE": 1.43, "range": "0.31 eV, 24% of their mean size (0.30 eV without RPBE)", "signs": "agree"}, "rates": {"about": "By transition-state theory, at kT/h over the highest in free energy of the top and the two sides, with no tunnelling, diffusion or count of equivalent paths. Where two fragments meet, a constant is per site, and is to be multiplied by both coverages. The adsorbate's atoms vibrate harmonically on a rigid slab, with imaginary modes and those under 50 cm⁻¹ raised to that, which understates the entropy of what is loosely bound.", "°C": [200, 300, 400], "forward": {"rev-vdW-DF2_zero_point_change_to_the_top_eV": -0.1, "rev-vdW-DF2_prefactor_over_the_top_at_300_°C_per_s": "9.3e+12", "log10_rate_constant_per_s": {"rev-vdW-DF2": [-5.4, -2.1, 0.2], "r²SCAN+rVV10": [-5.9, -2.5, -0.2], "optB88-vdW": [-5.0, -1.8, 0.5], "RPBE": [-5.6, -2.3, 0.1], "range": [0.9, 0.7, 0.7], "range_without_RPBE": [0.9, 0.7, 0.7]}}, "backward": {"rev-vdW-DF2_zero_point_change_to_the_top_eV": -0.03, "rev-vdW-DF2_prefactor_over_the_top_at_300_°C_per_s": "1.5e+13", "log10_rate_constant_per_s": {"rev-vdW-DF2": [7.5, 8.5, 9.3], "r²SCAN+rVV10": [8.7, 9.5, 10.1], "optB88-vdW": [6.4, 7.6, 8.5], "RPBE": [9.1, 9.8, 10.4], "range": [2.7, 2.2, 1.9], "range_without_RPBE": [2.3, 1.9, 1.6]}}}, "in_rev-vdW-DF2": {"apart": {"cyclo[CCCHCHCH]*": "C to 2 Al; C to 1 Al and 1 Cu; C to 1 Al", "CHCHCHCC*": "C to 1 Al and 2 Cu; C to 2 Al (×2); C to 1 Al"}, "along_the_path": {"before": {"eV_against_the_top_on_the_structures_mesh": -1.46, "parting_C2–C3_Å": 1.46, "bonded": "C to 2 Al; C to 1 Al and 1 Cu; C to 1 Al (×2)"}, "top": {"eV_against_the_top_on_the_structures_mesh": 0.0, "parting_C2–C3_Å": 2.27, "bonded": "C to 1 Al (×3); C to 2 Al and 1 Cu"}, "after": {"eV_against_the_top_on_the_structures_mesh": -0.39, "parting_C2–C3_Å": 2.9, "bonded": "C to 2 Al; C to 2 Al and 2 Cu; C to 1 Al (×2)"}}, "at_the_top": {"bonds_to_the_slab_Å": {"C1–Al(s)": [2.03], "C2–Cu(s)": [1.89], "C2–Al(s)": [2.16, 2.42], "C3–Al(s)": [2.03], "C7–Al(s)": [2.16]}, "own_bonds_Å": {"C1–C2": 1.35, "C3–H4": 1.1, "C3–C5": 1.36, "C5–H6": 1.1, "C1–C7": 1.44, "C5–C7": 1.46, "C7–H8": 1.09}, "bader_charge_e": -2.27, "bader_charges_e": {"C1": -0.61, "C2": -0.7, "C3": -0.61, "H4": 0.04, "C5": -0.03, "H6": 0.04, "C7": -0.42, "H8": 0.04}, "work_function_eV": {"clean": 4.09, "with_it": 4.11}, "d_band_centre_of_the_bonded_atoms_when_clean_eV": -3.45, "largest_move_of_a_slab_atom_Å": 0.38, "wavenumbers_cm-1": "341i 154 167 213 270 312 348 450 502 628 638 724 822 874 973 1036 1058 1228 1271 1428 1465 2983 3030 3045", "structure_Å": "C1 0.00 0.00 1.46; C2 -1.24 -0.46 1.17; C3 -2.27 1.31 2.15; H4 -3.18 1.58 2.71; C5 -1.08 1.81 2.57; H6 -1.04 2.61 3.32; C7 0.19 1.29 2.07; H8 1.11 1.51 2.63; Al(s) 0.78 -1.42 0.25; Cu(s) -1.89 -1.75 -0.05; Al(s) -2.85 0.68 0.31; Al(s) 0.52 2.24 0.17"}}, "notes_on_the_results": {"doubts": ["CHCHCHCC* moves an atom of the slab by 1.3 Å, so it doesn't simply lie on the face as that was cut."]}, "run_times": ["a search for a fragment's poses with the learned potential PET-MAD (123 atoms): 1,515 s on 16 vCPUs (Intel Xeon).", "a search for a step's saddles with the learned potential PET-MAD (123 atoms): 758 s on 16 vCPUs (AMD EPYC).", "rev-vdW-DF2 search for a saddle and its ends in our DFT code, with the learned potential PET-MAD choosing the steps (123 atoms): 2,628 s on 16 vCPUs (Intel Xeon).", "rev-vdW-DF2 relaxation of a slab in our DFT code (115 atoms): 109 s on 16 vCPUs (Intel Xeon).", "rev-vdW-DF2 single point on a slab in our DFT code, with a search for lower electronic states, 3 runs (115 to 123 atoms): 36 to 787 s each on 16 vCPUs (AMD EPYC, Intel Xeon).", "r²SCAN+rVV10 single point on a slab in our DFT code, with a search for lower electronic states, 2 runs (115 to 123 atoms): 228 to 349 s each on 16 vCPUs (AMD EPYC).", "optB88-vdW single point on a slab in our DFT code, with a search for lower electronic states, 2 runs (115 to 123 atoms): 135 to 234 s each on 16 vCPUs (Intel Xeon).", "RPBE single point on a slab in our DFT code, with a search for lower electronic states, 2 runs (115 to 123 atoms): 85 to 89 s each on 16 vCPUs (AMD EPYC).", "searches for saddles and their ends with a learned potential, and not DFT (123 atoms): 17 s on one shared H100.", "rev-vdW-DF2 force constants of an adsorbate by finite differences in our DFT code, 2 runs (123 atoms): 503 to 1,319 s each on 16 vCPUs (AMD EPYC, Intel Xeon)."]}